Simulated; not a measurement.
{"formula": "BiHfNbO6", "space_group": "P4_2nm", "property": "refractive index and optical absorption", "method": {"name": "r²SCAN by independent particles, moved to HSE06's gap, without excitons, local fields, phonons or spin–orbit coupling", "program": "dft", "known_error": "In our tests on 54 crystals with direct gaps over 1.2 eV, it missed the refractive index measured below the gap by 3% on average, while Abbe numbers were about a quarter too high, and absorption near the edge was often only half the measured."}, "notes": ["If p, d or f levels of Bi form a band edge, spin–orbit coupling mixes them, which can brighten a weak or forbidden transition, though not one that parity forbids.", "The onsets share the error of HSE06's gap. In our tests on 25 oxides of early transition metals to which it gave 2 to 4 eV, HSE06 missed the measured gap, mostly an edge of absorption, by 0.4 eV on average, and was usually too wide.", "Coordinates of k are in the reciprocal axes of the conventional cell.", "The remaining notes are on the crystal's structure and ground state.", "With spin–orbit coupling a gap in r²SCAN is usually too narrow, so it needn't be nearer the real one than the gap without."], "caution": "Some of these results are doubtful; see the notes after them.", "structure": {"cell": {"a": 4.957, "c": 9.88}, "sites": [["Bi", "2a", 0, 0, 0], ["Hf", "2a", 0, 0, 0.3297], ["Nb", "2a", 0, 0, 0.6647], ["O", "4c", 0.1744, 0.1744, 0.5005], ["O", "4c", 0.2033, 0.2033, 0.8012], ["O", "4c", 0.2127, 0.2127, 0.1791]], "relaxed_in": "r²SCAN", "starting_structure": "a calculated one from the Alexandria database"}, "values": {"refractive_index_at_long_wavelengths": 2.31, "electronic_permittivity": 5.33, "refractive_index_at_589_nm": 2.41, "refractive_index_at_589_nm_by_polarisation": {"across c": 2.36, "along c": 2.49}, "birefringence_at_long_wavelengths": 0.117, "birefringence_at_589_nm": 0.122, "abbe_number": 18, "onset_of_direct_absorption_at_1_per_μm_eV": 3.62, "onset_above_band_gap_eV": 0.15, "onset_of_direct_absorption_at_10_per_μm_eV": 3.72, "direct_absorption_at_589_nm_per_μm": 0, "efficiency_of_an_ideal_solar_cell_0.5_μm_thick_by_direct_absorption_percent": 0.9}, "ground_state": {"method": "r²SCAN", "program": "dft", "energy_above_hull_meV_per_atom": 93, "magnetic_order": "none"}, "notes_on_the_results": {"notes": ["Every transition is moved up by 0.79 eV, which makes the least direct gap 3.47 eV, as in HSE06. That is also its band gap.", "The transition across r²SCAN's least direct gap, at a point near k = (0.35, 0, 0), is forbidden or nearly so: its Kane energy 2|p|²/m is under 0.01 eV. The first transition at that point whose mean Kane energy is 1 eV or more lies 1.62 eV higher.", "The polarisations' onsets lie close together: their spread, from where one reaches 1 per μm to where all do, is 0.03 eV.", "Up to 10 eV, the mean ε₂, smoothed by 0.1 eV, has peaks of 7.4 at 6.0 eV and 6.6 at 8.0 eV.", "Spin–orbit coupling, which is left out, narrows the least direct gap by 0.16 eV, and may move the onsets by as much.", "The remaining notes are on the crystal's structure and ground state.", "Without spin–orbit coupling, a wide gap in r²SCAN of an oxide of Bi is typically within about 10% of the measured edge of absorption."]}, "run_times": {"this_property": ["HSE06 single point with band energies (18 atoms, 75 k-points, bands at 8 k-points): 38 s on 16 vCPUs (AMD EPYC).", "r²SCAN single point with independent-particle optics (18 atoms, 64 k-points, 163 bands, k·p interpolation between the k-points): 34 s on 4 vCPUs (AMD EPYC).", "r²SCAN single point with independent-particle optics (18 atoms, 64 k-points, 1 k-point for the optics, 49 empty bands): 15 s on 4 vCPUs (AMD EPYC).", "Together these used 13 vCPU-minutes."]}}